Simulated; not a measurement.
{"formula": "PbV2(P2O7)2", "space_group": "P-1", "property": "refractive index and optical absorption", "method": {"name": "r²SCAN+U by independent particles, moved to HSE06's gap, without excitons, local fields, phonons or spin–orbit coupling", "program": "dft", "known_error": "We have no test on magnets, and in our tests on 54 other crystals with direct gaps over 1.2 eV, it missed the refractive index measured below the gap by 3% on average."}, "notes": ["The onsets share the error of HSE06's gap. In our tests on seven magnetic oxides of Ti or V, HSE06's gap was 0.9 to 2.2 eV wider than the measured one.", "Coordinates of k are in the reciprocal axes of the conventional cell.", "The remaining notes are on the crystal's structure and ground state.", "In our tests on oxides, the gap in r²SCAN with a U missed measured ones by 0.5 eV on average, and was about as often too wide as too narrow.", "r²SCAN+U can choose the wrong magnetic order, or give one to a crystal that really has none."], "caution": "Some of these results are doubtful; see the notes after them.", "structure": {"cell": {"a": 4.821, "b": 7.137, "c": 7.925, "alpha": 89.37, "beta": 87.33, "gamma": 73.77}, "sites": [["Pb", "1a", 0, 0, 0], ["V", "1b", 0, 0, 0.5], ["V", "1e", 0.5, 0.5, 0], ["P", "2i", 0.0248, 0.3864, 0.2498], ["P", "2i", 0.3831, 0.2259, 0.7048], ["O", "2i", 0.0835, 0.2063, 0.3565], ["O", "2i", 0.1262, 0.6474, 0.9104], ["O", "2i", 0.1804, 0.0945, 0.7082], ["O", "2i", 0.2, 0.4411, 0.6496], ["O", "2i", 0.2948, 0.4473, 0.2063], ["O", "2i", 0.3781, 0.8285, 0.4288], ["O", "2i", 0.4811, 0.2395, 0.8856]], "relaxed_in": "r²SCAN+U (U = 1 eV on V)", "starting_structure": "a measured one from the Crystallography Open Database"}, "values": {"refractive_index_at_long_wavelengths": 1.76, "electronic_permittivity": 3.09, "refractive_index_at_589_nm": 1.79, "refractive_index_at_589_nm_by_polarisation": {"at 41° from b": 1.75, "at 51° from a": 1.79, "at 43° from c": 1.82}, "birefringence_at_long_wavelengths": 0.062, "birefringence_at_589_nm": 0.072, "abbe_number": 37, "onset_of_direct_absorption_at_1_per_μm_eV": 3.3, "onset_above_band_gap_eV": 0.12, "onset_of_direct_absorption_at_10_per_μm_eV": 5.39, "direct_absorption_at_589_nm_per_μm": 0, "efficiency_of_an_ideal_solar_cell_0.5_μm_thick_by_direct_absorption_percent": 1.7}, "ground_state": {"method": "r²SCAN+U", "program": "dft", "energy_above_hull_meV_per_atom": 0, "magnetic_order": "ferromagnetic", "kind_of_order_is_decided_in_this_method": false}, "notes_on_the_results": {"notes": ["Every transition is moved up by 1.68 eV, which makes the least direct gap 3.24 eV, as in HSE06. The band gap in HSE06 is 3.19 eV, and without phonons nothing is absorbed between the two.", "The transition across r²SCAN+U's least direct gap, at the zone-boundary point k = (0.5, 0.5, 0), is forbidden or nearly so: its Kane energy 2|p|²/m is under 0.01 eV. No transition at that point up to 3.0 eV higher has a mean Kane energy of 1 eV.", "Some polarisation reaches 1 per μm at 3.28 eV, but from 3.81 to 4.33 eV none does, and only at 5.24 eV do they all. The first polarisation lies along a and the last at 40° from b, 87° apart. In between, the strongest absorption falls back to 0.01 per μm, at 4.20 eV.", "Up to 10 eV, the mean ε₂, smoothed, has peaks of 0.28 at 3.6 eV, 0.96 at 5.6 eV and 3.3 at 8.9 eV.", "Sunlight (AM1.5G) offers 1.1 mA/cm² above the band gap of 3.19 eV, of which a film 500 nm thick on a mirror, with no reflection at its front, absorbs 0.7 by direct transitions. With only the radiative loss of a perfect absorber with that gap, a film's efficiency would be 1.7%. That is as uncertain as the absorption near the edge.", "The shift exceeds the gap that it corrects, so the strength of the absorption near the edge is uncertain. Where that absorption is strong, the index is uncertain too, even at long wavelengths. In a magnet one shift for all transitions is crude, and those within an ion's own shell, which colour many such crystals, are missing. If p, d or f levels of Pb form a band edge, spin–orbit coupling mixes them, which can brighten a weak or forbidden transition, though not one that parity forbids, and can shrink the spread between polarisations.", "A weaker band lies below the main absorption, and the onset at 1 per μm may be either's.", "The remaining notes are on the crystal's structure and ground state.", "The magnetic order is undecided, since the lowest states are too close to rank with confidence.", "The gap depends on the order: in r²SCAN+U and on the same k-points, another state, with opposed spins and no net moment, has a gap that is 0.12 eV wider."]}, "run_times": {"this_property": ["HSE06 single point with band energies (21 atoms, 32 k-points, bands at 7 k-points, spin-polarised): 1.7 min on 16 vCPUs (AMD EPYC).", "r²SCAN+U single point with independent-particle optics, 2 runs (21 atoms, 192 k-points, spin-polarised): 2.0 min (1 k-point for the optics, 40 empty bands) and 18 min (69 empty bands) on 16 vCPUs (AMD EPYC).", "Together these used 5.7 vCPU-hours."]}}